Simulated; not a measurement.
{"formula": "YCr4Al8", "space_group": "I4/mmm", "property": "magnetic ordering temperature, exchange couplings and magnons", "method": {"name": "r²SCAN linear response, with a classical Monte Carlo", "program": "The DFT code and UppASD 6.0.2"}, "notes": ["The spins are turned slightly, with all the electrons free to relax, and the energy is mapped on E = −Σ J e·e over pairs of unit vectors, so a positive J favours parallel spins.", "The Curie–Weiss temperature is much rougher than an ordering temperature, and can have the wrong sign where couplings compete.", "A coupling's neighbours are the number of such pairs that an atom of its first site has, on average.", "The remaining notes are on the crystal's structure and ground state.", "r²SCAN can give a metal moments that are too large, or that the real one lacks, and can choose the wrong order."], "caution": "Some of these results are doubtful; see the notes after them.", "values": {"neel_temperature_K": 1740, "mean_field_temperature_K": 2600, "curie_weiss_temperature_K": -1510, "model_keeps_the_order": true, "magnon_bandwidth_meV": 567, "fastest_magnon_speed_km_per_s": 130, "mean_spins_with_what_they_induce_μB": {"Cr": 2.96}, "chief_couplings": [{"pair": "Cr–Cr", "distance_Å": 2.6, "neighbours": 2, "spins": "opposed", "J_meV": -207.1}, {"pair": "Cr–Cr", "distance_Å": 4.51, "neighbours": 4, "spins": "parallel", "J_meV": 35.0}, {"pair": "Cr–Cr", "distance_Å": 5.2, "neighbours": 4, "spins": "opposed", "J_meV": -11.0}, {"pair": "Cr–Cr", "distance_Å": 5.2, "neighbours": 6, "spins": "67% opposed", "J_meV": -7.0}, {"pair": "Cr–Cr", "distance_Å": 6.37, "neighbours": 2, "spins": "parallel", "J_meV": 10.6}, {"pair": "Cr–Cr", "distance_Å": 6.37, "neighbours": 2, "spins": "parallel", "J_meV": -8.1}, {"pair": "Cr–Cr", "distance_Å": 6.88, "neighbours": 4, "spins": "opposed", "J_meV": -13.8}, {"pair": "Cr–Cr", "distance_Å": 6.88, "neighbours": 12, "spins": "33% opposed", "J_meV": -0.4}, {"pair": "Cr–Cr", "distance_Å": 8.22, "neighbours": 4, "spins": "parallel", "J_meV": 5.1}, {"pair": "Cr–Cr", "distance_Å": 8.22, "neighbours": 4, "spins": "parallel", "J_meV": 1.0}]}, "structure": {"cell": {"a": 9.014, "c": 5.19}, "sites": [["Y", "2a", 0, 0, 0], ["Cr", "8f", 0.25, 0.25, 0.25], ["Al", "8i", 0.3486, 0, 0], ["Al", "8j", 0.2742, 0.5, 0]], "relaxed_in": "r²SCAN", "starting_structure": "a calculated one from the Materials Project"}, "ground_state": {"method": "r²SCAN", "program": "dft", "energy_above_hull_meV_per_atom": 0, "magnetic_order": "antiferromagnetic"}, "notes_on_the_results": {"notes": ["In this calculation it is a metal.", "All of one atom's couplings add up to: Cr +673 meV. In such a sum each counts as positive where it favours this order. The model fades them out between 12 and 24 Å, and each sum is of the faded ones, though the chief couplings are given whole. In the model, parallel spins lie 531 meV per spin above this order, with the structure held.", "In the model this order is stable against every small turn, so no spiral, canting or other order lies lower.", "The magnons are from linear spin-wave theory without anisotropy. The higher magnons would be broadened by the electrons' spin flips.", "The response is on a k-mesh of 250 points, with a smearing of 0.1 eV.", "A metal's distant couplings converge slowly. In our test on 142 metals of up to 16 atoms, by the force theorem, a k-mesh 1.5 times as fine, with the couplings faded out by 36 Å, changed the mean-field temperature by a median 1%. It changed those stiffnesses and magnon speeds that we would give as values by a median 3%, and one in ten by over 14%, and it reversed the order's stability against small turns in 9 of the metals."]}, "run_times": {"this_property": ["r²SCAN single point (26 atoms, 54 k-points, spin-polarised, light settings): 24 s on 4 vCPUs (Intel Xeon).", "r²SCAN single point with exchange couplings (26 atoms, 250 k-points, spin-polarised): 9.2 min on 16 vCPUs (Intel Xeon).", "UppASD, classical Heisenberg Monte Carlo temperature scan with the model's ground state and spin waves (8 spins and 4,424 couplings per cell, supercells of some thousands of spins): 4.6 min on 4 vCPUs (Intel Xeon).", "Together these used 2.8 vCPU-hours."]}}